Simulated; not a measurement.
{"step": "SiFI* → SiI* + F*", "face": "C54-TiSi₂(131)", "about": "Part of a network of reactions for the thermal atomic layer deposition of TiSi2 on itself. The slab was cut from the crystal at rev-vdW-DF2's lattice (a = 4.805, b = 8.267, c = 8.541 Å), and is 7.5 Å thick, with its lowest 50% of atoms held and Si and Ti outermost. In rev-vdW-DF2 its surface energy is 10% above that of the lowest face that was tried, (111), at chemical potentials midway between those of the film's equilibria with its two neighbouring solids. In rev-vdW-DF2's tests of this slab with Cl, CO and an adatom, a finer k-mesh than the energies' moved an energy of adsorption by up to 0.01 eV (0.8%), a wider cell (where the site was the same) by 0.008 eV (0.5%), and more held layers by 0.01 eV (0.7%), where the percentages are of those energies' mean size. By rev-vdW-DF2's static energies this ending would take up more Si even at the film's Si-poor limit, so a lone fragment here binds to a face that would probably be partly covered. The film is taken to be this form of the crystal, though it may grow in another, or be amorphous.", "method": "Plane-wave PAW DFT in our DFT code. rev-vdW-DF2 made the structures and vibrations, from starts that learned potentials proposed, and r²SCAN+rVV10, optB88-vdW and RPBE are single points on those structures. optB88-vdW is close kin to rev-vdW-DF2, so their agreement shows little, and RPBE has no dispersion, so it binds large fragments too weakly. A star marks what is adsorbed. Each fragment is alone in its cell on a clean face, where a film that grows is crowded and rough. Energies are electronic, with no zero-point energy unless they say so. The slab is Ti24Si48, with its lowest 36 atoms held, in a cell of 1.11 nm² by 22.5 Å, with a dipole correction. Its k-mesh is 2×2 shifted for structures and 3×3 shifted for energies, which are extrapolated from a Gaussian smearing of 0.2 eV. Each energy had a search for lower electronic states. rev-vdW-DF2's also tested for a magnet, and the other methods have spin only where it found one. Wavenumbers are with the slab held still, so by the reduced mass the stretch of a bond to one of its atoms is too low, by up to about half where that atom is much the lighter. Reactants and products are each at their lowest found, and apart, from runs that aren't among those timed here. Atoms count as bonded within 1.22 times the sum of their covalent radii plus 0.1 Å, and hollows of different stacking aren't told apart.", "search": "The learned potential PET-MAD began 18 scans and 40 guesses with the bonds half made, and refined the lowest, which it also tried at 24 other places. Another learned potential climbed from 32 copies of the lowest tops. DFT tried 2 of the lowest paths, and a lower one may exist. Moves between sites and conformers are taken to be faster than the step. One calculator jumped between all these structures, which is the likely cause of any warning on its trajectory's energy.", "known_errors": ["Against 15 barriers of small molecules on Ru, Rh, Ir and NiAl, derived from measurements (three are those of functionals that match molecular beams, one of them RPBE), the mean absolute error was 0.41 eV (46% of the mean size) in rev-vdW-DF2, 0.50 (55%) in r²SCAN+rVV10, 0.35 (39%) in optB88-vdW and 0.16 (18%) in RPBE. On average rev-vdW-DF2 put the 7 from the gas 0.56 eV (77%) too low, the 5 splittings on the surface 0.29 eV (31%) too low and the 3 recombinations 0.28 eV (22%) too high. In rev-vdW-DF2, 29 differences between them of over 0.2 eV (0.87 on average) were 58% off, and 86% had the right sign. So rev-vdW-DF2 missed our pass mark (0.2 eV and 25%, with differences under 50% off and 85% right in sign). RPBE met it. Trends between faces are barely tested. No measured case had a halogen, a precursor or a large ligand, or was on Mo or a silicide.", "A random 162 steps were searched again on PET-MAD alone, about three times as hard and from another seed. In rev-vdW-DF2 its top was over 0.1 eV lower (about 14% of a typical barrier) in 24, and that much higher in 11. Only 10 of the lower ones were converged saddles that lead to the products, and those were at most 0.5 eV lower.", "As a test of the program alone, VASP made r²SCAN+rVV10 single points on the same structures for 1099 steps of smaller fragments without spin. Its barriers differed from our DFT code's by a mean 0.004 eV (0.6% of their mean size), and by at most 0.03."], "outcome": "The top is a saddle that was converged on DFT's forces, with a negative curvature along its mode. DFT relaxations from its two sides gave the structures before and after it. Those could stop at 0.05 eV/Å, so either may be a shelf and no true minimum.", "top_above_the_reactants_eV": {"rev-vdW-DF2": 0.12, "r²SCAN+rVV10": 0.18, "optB88-vdW": 0.12, "RPBE": 0.12, "range": "0.06 eV, 44% of their mean size (0.06 eV without RPBE)"}, "reaction_energy_eV": {"rev-vdW-DF2": -0.61, "r²SCAN+rVV10": -0.51, "optB88-vdW": -0.64, "RPBE": -0.67, "range": "0.16 eV, 26% of their mean size (0.13 eV without RPBE)", "signs": "agree"}, "rates": {"about": "By transition-state theory, at kT/h over the highest in free energy of the top and the two sides, with no tunnelling, diffusion or count of equivalent paths. Where two fragments meet, a constant is per site, and is to be multiplied by both coverages. The adsorbate's atoms vibrate harmonically on a rigid slab, with imaginary modes and those under 50 cm⁻¹ raised to that, which understates the entropy of what is loosely bound.", "°C": [200, 300, 400], "forward": {"rev-vdW-DF2_zero_point_change_to_the_top_eV": -0.02, "rev-vdW-DF2_prefactor_over_the_top_at_300_°C_per_s": "5.6e+12", "log10_rate_constant_per_s": {"rev-vdW-DF2": [11.6, 11.8, 12.0], "r²SCAN+rVV10": [11.0, 11.3, 11.6], "optB88-vdW": [11.6, 11.9, 12.0], "RPBE": [11.6, 11.9, 12.0], "range": [0.6, 0.6, 0.4], "range_without_RPBE": [0.6, 0.6, 0.4]}}, "backward": {"rev-vdW-DF2_zero_point_change_to_the_top_eV": 0.0, "rev-vdW-DF2_prefactor_over_the_top_at_300_°C_per_s": "1.8e+12", "log10_rate_constant_per_s": {"rev-vdW-DF2": [4.4, 5.8, 6.8], "r²SCAN+rVV10": [5.0, 6.2, 7.1], "optB88-vdW": [4.2, 5.6, 6.6], "RPBE": [3.8, 5.3, 6.3], "range": [1.2, 0.9, 0.8], "range_without_RPBE": [0.8, 0.6, 0.5]}}}, "in_rev-vdW-DF2": {"apart": {"SiFI*": "F to 1 Ti; Si to 3 Si and 2 Ti; I to 1 Ti", "F*": "F to 1 Ti", "SiI*": "Si to 3 Si and 2 Ti; I to 1 Ti"}, "along_the_path": {"before": {"eV_against_the_top_on_the_structures_mesh": -0.11, "parting_F1–Si2_Å": 1.78, "bonded": "F to 1 Ti; Si to 3 Si and 2 Ti; I to 1 Ti"}, "top": {"eV_against_the_top_on_the_structures_mesh": 0.0, "parting_F1–Si2_Å": 2.19, "bonded": "F to 1 Ti; Si to 3 Si and 2 Ti; I to 1 Ti"}, "after": {"eV_against_the_top_on_the_structures_mesh": -0.21, "parting_F1–Si2_Å": 3.14, "bonded": "F to 1 Ti; Si to 3 Si and 2 Ti; I to 1 Ti"}}, "at_the_top": {"bonds_to_the_slab_Å": {"F1–Ti(s)": [1.94], "Si2–Si(s)": [2.32, 2.36, 2.48], "Si2–Ti(s)": [2.73, 2.77], "I3–Ti(s)": [2.99]}, "own_bonds_Å": {"F1–Si2": 2.19, "Si2–I3": 2.57}, "bader_charge_e": -0.86, "bader_charges_e": {"F1": -0.74, "Si2": 0.28, "I3": -0.4}, "work_function_eV": {"clean": 4.38, "with_it": 4.62}, "d_band_centre_of_the_bonded_atoms_when_clean_eV": 0.95, "largest_move_of_a_slab_atom_Å": 0.21, "wavenumbers_cm-1": "172i 35 48 100 136 214 300 368 440", "structure_Å": "F1 0.00 0.00 1.91; Si2 -1.91 -0.50 0.96; I3 -2.63 -2.06 2.88; Ti(s) 0.59 0.30 0.08; Si(s) -0.81 -1.73 -0.73; Si(s) -3.82 -0.48 -0.62; Si(s) -2.06 1.60 -0.01; Ti(s) -3.01 -2.81 0.00"}}, "run_times": ["a search for a fragment's poses with the learned potential PET-MAD (75 atoms): 357 s on 16 vCPUs (AMD EPYC).", "a search for a step's saddles with the learned potential PET-MAD (75 atoms): 362 s on 16 vCPUs (AMD EPYC).", "rev-vdW-DF2 search for a saddle and its ends in our DFT code, with the learned potential PET-MAD choosing the steps (75 atoms): 284 s on 16 vCPUs (AMD EPYC).", "rev-vdW-DF2 relaxation of a slab in our DFT code (72 atoms): 31 s on 16 vCPUs (AMD EPYC).", "rev-vdW-DF2 single point on a slab in our DFT code, with a search for lower electronic states, 3 runs (72 to 75 atoms): 17 to 441 s each on 16 vCPUs (AMD EPYC, Intel Xeon).", "r²SCAN+rVV10 single point on a slab in our DFT code, with a search for lower electronic states, 2 runs (72 to 75 atoms): 96 to 97 s each on 16 vCPUs (AMD EPYC).", "optB88-vdW single point on a slab in our DFT code, with a search for lower electronic states, 2 runs (72 to 75 atoms): 34 to 41 s each on 16 vCPUs (AMD EPYC).", "RPBE single point on a slab in our DFT code, with a search for lower electronic states, 2 runs (72 to 75 atoms): 38 to 82 s each on 16 vCPUs (Intel Xeon).", "searches for saddles and their ends with a learned potential, and not DFT (75 atoms): 6 s on one shared H100.", "rev-vdW-DF2 force constants of an adsorbate by finite differences in our DFT code (75 atoms): 257 s on 16 vCPUs (AMD EPYC)."]}